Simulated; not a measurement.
{"fragment": "CN", "formula": "CN", "face": "Ir(100)", "about": "Part of a network of reactions for the thermal atomic layer deposition of Ir on itself. The slab was cut from the crystal at rev-vdW-DF2's lattice (a = 3.859 Å), and is 7.7 Å thick, with its lowest 60% of atoms held. In rev-vdW-DF2 its surface energy is 22% above that of the lowest face that was tried, (111). In rev-vdW-DF2's tests of this slab with Cl, CO and an adatom, a finer k-mesh than the energies' moved an energy of adsorption by up to 0.009 eV (0.5%), a wider cell (where the site was the same) by 0.02 eV (0.9%), and more held layers by 0.06 eV (3.3%), where the percentages are of those energies' mean size. This face is as it was cut. A real clean Ir(100) takes on a denser, nearly hexagonal top layer, which many adsorbates undo, and which wasn't calculated.", "method": "Plane-wave PAW DFT. rev-vdW-DF2 made the structures and vibrations, from starts that learned potentials proposed, and r²SCAN+rVV10, optB88-vdW and RPBE are single points on those structures. optB88-vdW is close kin to rev-vdW-DF2, so their agreement shows little, and RPBE has no dispersion, so it binds large fragments too weakly. A star marks what is adsorbed. Each fragment is alone in its cell on a clean face, where a film that grows is crowded and rough. Energies are electronic, with no zero-point energy unless they say so. The slab is Ir80, with its lowest 48 atoms held, in a cell of 1.19 nm² by 22.5 Å, with a dipole correction. Its k-mesh is 2×2 shifted for structures and 3×3 shifted for energies, which are extrapolated from a Gaussian smearing of 0.2 eV. Each energy had a search for lower electronic states. rev-vdW-DF2's also tested for a magnet, and the other methods have spin only where it found one. Free molecules and solids were relaxed in rev-vdW-DF2 too, in cells and meshes of their own, and each method has one cutoff for them and the slab. Atoms count as bonded within 1.22 times the sum of their covalent radii plus 0.1 Å, and hollows of different stacking aren't told apart. Wavenumbers are with the slab held still, so by the reduced mass the stretch of a bond to one of its atoms is too low, by up to about half where that atom is much the lighter.", "search": "The learned potential PET-MAD relaxed 40 starts, which were made by docking it at random sites. It then tried 16 changes to the lowest. Another learned potential relaxed 48 more starts. DFT relaxed 2 of the proposed structures.", "known_errors": ["Against 9 binding energies of H, O and small molecules on Ru, Rh and Ir, derived from measurements, the mean absolute error was 0.33 eV (29% of the mean size) in rev-vdW-DF2, 0.49 (43%) in r²SCAN+rVV10, 0.33 (29%) in optB88-vdW and 0.29 (25%) in RPBE. In rev-vdW-DF2, all of them were too strong. RPBE's error is mostly that of NH₃ and two alkanes, which it binds too weakly or not at all. In rev-vdW-DF2, 7 differences between them of over 0.2 eV (0.61 on average) were 25% off, and 100% had the right sign. So rev-vdW-DF2 missed our pass mark (0.2 eV and 25%, with differences under 50% off and 85% right in sign). Trends between faces are barely tested. No measured case had a halogen, a precursor or a large ligand, or was on Mo or a compound.", "A random 75 early fragments were searched again, about three times as hard and from another seed. In rev-vdW-DF2 that found a state over 0.1 eV lower (3% of a mean formation energy) in 6 of them, by at most 0.8 eV. The larger ones among them had had about 50 to 65 starts on PET-MAD, where later ones have 112."], "formation_energy_eV": {"reaction": "CH4(g) + NH3(g) → CN* + 3.5 H2(g)", "rev-vdW-DF2": 1.57, "r²SCAN+rVV10": 1.71, "optB88-vdW": 1.59, "RPBE": 2.25, "range": "0.68 eV, 38% of their mean size (0.14 eV without RPBE)", "signs": "agree"}, "in_rev-vdW-DF2": {"bonded": "C to 2 Ir; N to 2 Ir", "bonds_to_the_slab_Å": {"C1–Ir(s)": [2.01, 2.01], "N2–Ir(s)": [2.09, 2.09]}, "own_bonds_Å": {"C1–N2": 1.3}, "bader_charge_e": -0.7, "bader_charges_e": {"C1": 0.33, "N2": -1.03}, "work_function_eV": {"clean": 5.81, "with_it": 5.88}, "d_band_centre_of_the_bonded_atoms_when_clean_eV": -2.02, "largest_move_of_a_slab_atom_Å": 0.12, "wavenumbers_cm-1": "264 367 404 425 486 1286", "poses_and_their_eV_above_it_on_the_structures_mesh": [["C to 2 Ir; N to 2 Ir", 0.0], ["C to 2 Ir; N to 1 Ir", 0.43]], "structure_Å": "C1 0.00 0.00 1.18; N2 0.00 -1.26 1.49; Ir(s) 1.39 0.96 0.09; Ir(s) -1.39 0.96 0.10; Ir(s) 1.44 -1.83 0.08; Ir(s) -1.44 -1.83 0.09"}, "run_times": ["a search for a fragment's poses with the learned potential PET-MAD (82 atoms): 170 s on 16 vCPUs (AMD EPYC).", "relaxations with a learned potential, and not DFT (82 atoms): 5 s on one shared H100.", "rev-vdW-DF2 relaxation of a slab, 3 runs (80 to 82 atoms): 58 to 223 s each on 16 vCPUs (Intel Xeon).", "rev-vdW-DF2 single point on a slab, with a search for lower electronic states, 3 runs (80 to 82 atoms): 42 to 462 s each on 16 vCPUs (AMD EPYC, Intel Xeon).", "r²SCAN+rVV10 single point on a slab, with a search for lower electronic states, 2 runs (80 to 82 atoms): 184 to 427 s each on 16 vCPUs (AMD EPYC, Intel Xeon).", "optB88-vdW single point on a slab, with a search for lower electronic states, 2 runs (80 to 82 atoms): 53 to 99 s each on 16 vCPUs (AMD EPYC, Intel Xeon).", "RPBE single point on a slab, with a search for lower electronic states, 2 runs (80 to 82 atoms): 84 to 104 s each on 16 vCPUs (Intel Xeon).", "rev-vdW-DF2 force constants of an adsorbate by finite differences in the DFT code (82 atoms): 436 s on 16 vCPUs (Intel Xeon)."]}